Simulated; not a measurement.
{"formula": "Al4GeS7", "space_group": "Pmn2_1", "property": "Bader charges", "method": {"name": "r²SCAN, with Bader's analysis of the density", "program": "our DFT code", "known_error": "In our tests on over 100 crystals, our DFT code's and VASP's mean charges of an element differed by 0.01 e in the median, and by about 0.3 e at most, in perchlorates, where our DFT code's match a calculation with all the electrons."}, "notes": ["Sites are numbered by element in the order of the structure's list, and are given only where an element's atoms differ by 0.05 e or more.", "A Bader charge is not an oxidation state: in a salt it's usually smaller, and in an alloy it also counts how the atoms share the space.", "Our own script averages the atoms' charges, and gives any maximum of the density on a bond between two like atoms of a non-metal or metalloid to those atoms.", "The remaining notes are on the crystal's structure and ground state.", "The gap in r²SCAN is typically 20 to 30% too narrow, by our tests."], "values": {"mean_charges_e": {"Al": 2.35, "Ge": 1.02, "S": -1.49}, "charges_of_unlike_sites_e": {"S1": -1.4, "S2": -1.39, "S3": -1.51, "S4": -1.6}, "mean_basin_volumes_Å3": {"Al": 5.2, "Ge": 26.1, "S": 33.7}}, "structure": {"cell": {"a": 15.062, "b": 6.283, "c": 6.061}, "sites": [["Al", "4b", 0.1219, 0.1763, 0], ["Al", "4b", 0.2497, 0.3281, 0.4698], ["Ge", "2a", 0, 0.6766, 0.6667], ["S", "2a", 0, 0.324, 0.8476], ["S", "4b", 0.1165, 0.825, 0.9052], ["S", "4b", 0.1253, 0.1848, 0.3623], ["S", "4b", 0.2456, 0.3288, 0.8528]], "relaxed_in": "r²SCAN", "starting_structure": "a calculated one from the Alexandria database"}, "ground_state": {"method": "r²SCAN", "program": "our DFT code", "energy_above_hull_meV_per_atom": 56, "magnetic_order": "none"}, "run_times": {"this_property": ["Our DFT code, r²SCAN single point with Bader charges (24 atoms, 72 k-points): 20 s on 16 vCPUs (AMD EPYC)."]}}